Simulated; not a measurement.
{"formula": "Rb2SiBr6", "space_group": "Fm-3m", "property": "spin–orbit splittings at the band edges", "method": {"name": "r²SCAN with spin–orbit coupling", "program": "dft", "known_error": "In our tests on 11 semiconductors with no atom heavier than tellurium, r²SCAN's split-off energies were typically 5% under the measured ones (in Carrier and Wei, arXiv:cond-mat/0403409), while its gaps are usually too narrow, and its spin splittings have had only one test against measurement (Sakano et al., arXiv:1205.3005)."}, "notes": ["The bands, and so the gap, were made self-consistent with spin–orbit coupling, with no atom moved.", "The crystal has an inversion, which with time reversal keeps every level twofold, so no band's spins are split.", "The remaining notes are on the crystal's structure and ground state.", "The gap of a halide in r²SCAN+rVV10 is typically 25 to 35% too narrow, by our tests."], "structure": {"cell": {"a": 10.298}, "sites": [["Rb", "8c", 0.25, 0.25, 0.25], ["Si", "4a", 0, 0, 0], ["Br", "24e", 0.2344, 0, 0]], "relaxed_in": "r²SCAN+rVV10", "starting_structure": "a calculated one from the Alexandria database"}, "values": {"r²SCAN_gap_without_the_coupling_eV": 1.84, "r²SCAN_gap_with_the_coupling_eV": 1.75, "valence_top_at": "Γ", "conduction_bottom_at": "Γ", "valence_split_off_energy_eV": 0.31, "valence_spin_splitting_meV": 0, "valence_spin_splitting_coefficient_α_eV_Å": 0, "conduction_spin_splitting_meV": 0, "conduction_spin_splitting_coefficient_α_eV_Å": 0}, "ground_state": {"method": "r²SCAN+rVV10", "program": "dft", "energy_above_hull_meV_per_atom": 26, "magnetic_order": "none"}, "notes_on_the_results": {"notes": ["Without the coupling, the valence edge at Γ is a threefold level. With it, the edge there is fourfold, counting spins, and a twofold level lies 314 meV lower, which is the split-off energy.", "Without the coupling, the conduction edge isn't a threefold level that lies clear of the other bands, so it gets no split-off energy."]}, "run_times": {"this_property": ["r²SCAN single point, 2 runs (9 atoms): 5 s (4×4×4 k-mesh) and 9 s (5×5×5 k-mesh) on 4 vCPUs (Intel Xeon).", "r²SCAN single point with band energies, 2 runs (9 atoms, 4×4×4 k-mesh): 5 s (bands at 2 k-points) and 10 s (bands at 20 k-points) on 4 vCPUs (Intel Xeon).", "r²SCAN+SOC single point with band energies (9 atoms, 4×4×4 k-mesh, with a search for the band edges over many further k-points): 9 s on 16 vCPUs (Intel Xeon).", "Together these used 4.3 vCPU-minutes."]}}